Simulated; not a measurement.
{"formula": "TiFeRhGa", "space_group": "F-43m", "property": "electronic permittivity and Born charges", "method": {"name": "HSE06 perturbation theory, with the ions held, on the structure from r²SCAN, in its magnetic order and averaged over that order's domains", "program": "dft", "known_error": "In our tests of HSE06 on 15 magnetic insulators, beside four in which it gave no value or didn't finish, the electronic permittivity was typically 6% from the measured one, and no crystal's mean error was much over 10%, except in two compounds of Eu, whose values were 20 and 51% too high."}, "notes": ["HSE06, or a U, can also open a gap in a crystal that is really a metal, and an insulator's response then doesn't apply to it.", "The structure's stability wasn't tested in HSE06.", "The remaining notes are on the crystal's structure and ground state.", "r²SCAN puts the magnetic metals Cr, Fe and Co too low in energy beside many of their compounds, so one that has been made can seem unstable, most of all where that element is among its competing phases.", "r²SCAN can give a metal moments that are too large, or that the real one lacks, and can choose the wrong order."], "caution": "Some of these results are doubtful; see the notes after them.", "structure": {"cell": {"a": 5.943}, "sites": [["Ti", "4a", 0, 0, 0], ["Fe", "4c", 0.25, 0.25, 0.25], ["Rh", "4d", 0.75, 0.75, 0.75], ["Ga", "4b", 0.5, 0.5, 0.5]], "relaxed_in": "r²SCAN", "starting_structure": "a calculated one from the Open Quantum Materials Database"}, "values": {"electronic_permittivity": null, "refractive_index": null, "principal_refractive_indices": null, "birefringence": null, "reflectance_below_the_gap": null, "electronic_polarisability_Å3_per_formula_unit": null, "electronic_permittivity_tensor": null, "born_charges_e": null}, "ground_state": {"method": "r²SCAN", "program": "dft", "energy_above_hull_meV_per_atom": 26, "magnetic_order": "antiferromagnetic"}, "notes_on_the_results": {"notes": ["Those differ slightly, which adds to the error of any difference between the runs, and can by itself fail a check.", "The field's first k-mesh was too coarse, so HSE06's response is from a finer one.", "The numbers that follow are only as calculated, and are too unsure to count as results. The response to a field didn't converge with the k-points of our usual mesh, nor with those of a finer one.", "Electronic permittivity ε∞, with the ions held: 42.03. Well below the gap and above the vibrations, the mean gives a refractive index of 6.483.", "Born charges in e, as means over directions: Ti +5.68, Fe −3.88, Rh −4.52, Ga +2.72.", "The crystal has no gap in r²SCAN, and a separate run found one of 0.24 eV in HSE06.", "Where the gap without exact exchange is narrow or closed, as it is here, HSE06's electronic permittivity can be far off."]}, "run_times": {"this_property": ["HSE06 single point (8 atoms, 108 k-points, spin-polarised): 56 s on 16 vCPUs (AMD EPYC).", "HSE06 DFPT permittivity and Born charges with their ground state, 2 runs (8 atoms, spin-polarised): 27 min (108 k-points) and 39 min (256 k-points) on 32 vCPUs (AMD EPYC).", "PBEsol+U single point, 9 runs (8 atoms, spin-polarised): from 6 s (49 k-points, light settings) to 23 s (864 k-points) on 4 vCPUs (AMD EPYC), summing to 1.7 min.", "PBEsol+U search for the lowest filling of the orbitals, 2 runs (8 atoms, 36 k-points, spin-polarised, light settings): 5 to 12 s each on 4 vCPUs (AMD EPYC).", "PBEsol+U single point, 4 runs (8 atoms, spin-polarised): from 15 s (49 k-points, light settings) to 62 s (108 k-points) on 4 vCPUs (AMD EPYC), summing to 2.0 min.", "PBEsol+U single point with band energies, 2 runs (8 atoms, 864 k-points, spin-polarised): 21 s (bands at 213 k-points) and 33 s (bands at 663 k-points) on 16 vCPUs (AMD EPYC).", "PBEsol+U single point with band energies (8 atoms, 864 k-points, bands at 11 k-points, spin-polarised): 24 s on 4 vCPUs (AMD EPYC).", "Together these used 36 vCPU-hours."]}}